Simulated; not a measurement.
{"formula": "Na5MnO4", "space_group": "Pmn2_1", "property": "surface energy and band edges", "of": {"face": "(0 1 0)", "termination": "2 Na, with Na at 0.43 Å beneath it as cut"}, "method": {"name": "r²SCAN+U (U = 1.7 eV on Mn) on a slab, with HSE06 for the band edges that are marked so", "program": "dft", "known_error": "Magnets with a gap are untested, and on ten faces of other crystals ionisation energies were on average 0.8 eV too low in r²SCAN and 0.4 eV off in HSE06, and up to 1.7 and 1.1 too low. No slab in those tests had a U."}, "notes": ["The slab was started in the crystal's magnetic order, and no other was tried at the face.", "The band edges are the crystal's own, and leave out the face's states in the gap.", "The moments are sizes, for each element's outermost atoms, however deep those lie. Each is within a sphere whose radius is about 0.4 of its atom's shortest bond, so a change in that bond at the face changes the value by that alone.", "The cut breaks 13.4 Na–O (2.28 to 2.36 Å) bonds per nm², for the two new faces together.", "In the slab's middle, the orbitals that have a U started from the crystal's own filling. Near its faces they went on from a thinner slab's, which had started from that too. The free atoms were slightly shaken. The outer ions' other fillings weren't searched, and one may lie lower.", "The slab is bare and stoichiometric. A learned potential (PET-OMat) chose its cut and starting positions, from which r²SCAN+U relaxed it, with its middle held. A reconstruction may have been missed.", "The remaining notes are on the crystal's structure and ground state.", "In our tests on oxides, the gap in r²SCAN with a U missed measured ones by 0.5 eV on average, and was about as often too wide as too narrow.", "r²SCAN+U can choose the wrong magnetic order, or give one to a crystal that really has none."], "caution": "Some of these results are doubtful; see the notes after them.", "structure": {"cell": {"a": 7.74, "b": 5.981, "c": 5.775}, "sites": [["Na", "2a", 0, 0.1779, 0], ["Na", "4b", 0.1781, 0.5715, 0.3024], ["Na", "4b", 0.1988, 0.1063, 0.4922], ["Mn", "2a", 0, 0.6728, 0.7441], ["O", "2a", 0, 0.3744, 0.6226], ["O", "2a", 0, 0.7865, 0.0504], ["O", "4b", 0.2253, 0.7567, 0.6446]], "relaxed_in": "r²SCAN+U (U = 1.7 eV on Mn)", "starting_structure": "a calculated one from the Materials Project", "slab": {"atoms": 80, "thickness_A": 23.9, "surface_cell": {"a": 5.78, "b": 7.74, "gamma": 90.0}}}, "values": {"surface_energy_J_per_m2": 0.62, "ionisation_energy_eV": 2.64, "electron_affinity_eV": 0.77, "ionisation_energy_hse06_eV": 3.3, "electron_affinity_hse06_eV": 0.25, "gap_at_face_eV": 1.31, "filled_surface_states_above_valence_top_eV": 0.23, "empty_surface_states_below_conduction_bottom_eV": 0.33, "tensile_surface_stress_averaged_over_directions_N_per_m": 0.0, "outer_atoms_move_out_from_slab_middle_A": {"Na": -0.09}, "moment_within_spheres_of_topmost_atoms_μB": {"Mn": 3.19}, "their_moment_within_spheres_in_the_crystal_μB": {"Mn": 3.18}}, "ground_state": {"method": "r²SCAN+U", "program": "dft", "energy_above_hull_meV_per_atom": 21, "magnetic_order": "antiferromagnetic"}, "notes_on_the_results": {"notes": ["The lowest of the face's empty states lies only 1.10 eV under the vacuum level, and so may reach well outside the face.", "In HSE06 the crystal and the slab may have their open shells in different states, so its band edges are less sure."]}, "run_times": {"this_property": ["The learned potential PET-OMat, first guess at the structure, which DFT may not use (40 atoms): 9 s on 4 vCPUs (AMD EPYC).", "The learned potential PET-OMat, screening and relaxations of candidate slabs, 5 runs: from 9 s (at most 96 atoms) to 12 min (at most 200 atoms, 9 faces) on 16 vCPUs, summing to 22 min.", "r²SCAN+U relaxation in a fixed cell, 9 runs (spin-polarised): from 51 s (40 atoms, 9 k-points, cell with vacuum, 5 steps) to 3.7 min (120 atoms, 6 k-points, cell with vacuum, 6 steps) on 16 vCPUs (AMD EPYC), summing to 19 min.", "r²SCAN+U relaxation in a fixed cell (200 atoms, 8 k-points, spin-polarised, cell with vacuum, 8 steps): 15 min on 32 vCPUs (AMD EPYC).", "r²SCAN+U single point, 14 runs (spin-polarised): from 15 s (40 atoms, 6 k-points, cell with vacuum) to 10 min (200 atoms, 10 k-points, cell with vacuum) on 16 vCPUs (AMD EPYC), summing to 27 min.", "r²SCAN+U single point with band energies, 4 runs (spin-polarised): from 18 s (40 atoms, 18 k-points, bands at 1 k-point) to 20 min (200 atoms, 10 k-points, bands at 14 k-points, cell with vacuum) on 16 vCPUs (AMD EPYC), summing to 32 min.", "HSE06 single point with band energies (40 atoms, 18 k-points, bands at 2 k-points, spin-polarised): 59 s on 32 vCPUs (AMD EPYC).", "HSE06 single point (40 atoms, 6 k-points, spin-polarised, cell with vacuum): 23 min on 16 vCPUs (AMD EPYC).", "HSE06 single point, 2 runs (spin-polarised, cell with vacuum): 81 min (80 atoms, 6 k-points) and 3.8 h (120 atoms, 3 k-points) on 32 vCPUs.", "Together these used 205 vCPU-hours.", "These runs were for 3 cuts of its faces together."]}}